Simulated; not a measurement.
{"formula": "UO3", "space_group": "P2_1/m", "property": "relaxed structure and ground state", "method": {"name": "r²SCAN0", "program": "dft", "in_general": "The crystal is relaxed with density functional theory in a plane-wave PAW code, using r²SCAN0, a hybrid of r²SCAN with a quarter of exact exchange, with spin. DFT starts from a learned potential's guess (PET-MAD or PET-OMat) where that lies near the starting structure, and from the starting structure too where the guess goes far. A few collinear magnetic orders are tried wherever a moment survives, and the relaxation keeps the starting symmetry unless such an order lowers it. All this is at 0 K, for perfectly ordered crystals, without zero-point energy, spin–orbit coupling, a Hubbard U or long-range dispersion forces. Here r²SCAN relaxes each crystal first and searches its magnetic orders. r²SCAN0 then relaxes it again on a coarser k-mesh, and its energy is corrected to the usual mesh by the change that r²SCAN shows between the two. In HSE06, where we tested it, that leaves an error of about 2 meV per atom in an insulator, and up to 20 in a metal. Where both functionals give a crystal no moments and a gap of over 0.15 eV, and r²SCAN shows that the coarser mesh displaces its structure, that is corrected in the same way.", "caveats": ["Here k is in the reciprocal axes of the conventional cell. r²SCAN0 is meant for wide gaps. In our tests, those that it put under 5 eV were 0.8 eV too wide on average.", "Elemental U has several states of the f electrons in r²SCAN0, and we haven't checked that the lowest is found. So a formation energy is less sure than usual."]}, "notes": ["Uranium has no stable isotope, so this crystal is radioactive.", "Elemental U has several states of the f electrons in r²SCAN0, and we haven't checked that the lowest is found. So a formation energy is less sure than usual."], "values": {"volume_Å3_per_atom": 15.22, "density_g_per_cm3": 7.8, "formation_energy_eV_per_atom": -3.385, "band_gap_eV": 4.35, "least_direct_gap_eV": 4.35, "magnetic_order": "none"}, "structure": {"cell": {"a": 4.099, "b": 14.052, "c": 10.575, "beta": 91.54}, "sites": [["U", "2a", 0, 0, 0], ["U", "2e", 0.0439, 0.25, 0.3079], ["U", "2e", 0.2355, 0.25, 0.8104], ["U", "4f", 0.4606, 0.5198, 0.6951], ["O", "2d", 0.5, 0, 0.5], ["O", "2e", 0.034, 0.25, 0.1434], ["O", "2e", 0.0615, 0.25, 0.471], ["O", "2e", 0.5472, 0.25, 0.9246], ["O", "2e", 0.8961, 0.25, 0.7091], ["O", "4f", 0.0077, 0.1152, 0.9312], ["O", "4f", 0.0358, 0.0485, 0.2678], ["O", "4f", 0.4137, 0.115, 0.7167], ["O", "4f", 0.4589, 0.6596, 0.6791], ["O", "4f", 0.4802, 0.5292, 0.8925]], "relaxed_in": "r²SCAN0", "starting_structure": "a calculated one from the Materials Project", "before_relaxation": {"space_group": "P2_1", "cell": {"a": 4.075, "b": 14.51, "c": 10.486, "beta": 97.48}, "sites": [["U", "2a", 0.0026, 0, 0.0014], ["U", "2a", 0.1602, 0.2358, 0.343], ["U", "2a", 0.2017, 0.252, 0.8015], ["U", "2a", 0.3447, 0.516, 0.6656], ["U", "2a", 0.3854, 0.9759, 0.6992], ["O", "2a", 0.0043, 0.3843, 0.9243], ["O", "2a", 0.0177, 0.1187, 0.939], ["O", "2a", 0.0927, 0.455, 0.2278], ["O", "2a", 0.0971, 0.2404, 0.1706], ["O", "2a", 0.1527, 0.0534, 0.3279], ["O", "2a", 0.1982, 0.7441, 0.2976], ["O", "2a", 0.2248, 0.2359, 0.516], ["O", "2a", 0.2964, 0.496, 0.472], ["O", "2a", 0.3094, 0.3791, 0.7009], ["O", "2a", 0.3385, 0.6628, 0.6505], ["O", "2a", 0.3519, 0.1046, 0.7177], ["O", "2a", 0.3561, 0.8448, 0.6577], ["O", "2a", 0.4229, 0.5304, 0.8604], ["O", "2a", 0.4525, 0.7546, 0.0733], ["O", "2a", 0.4613, 0.9755, 0.9102]]}}, "notes_on_the_results": {"notes": ["Relaxed UO₃: space group P2_1/m, 40 atoms in the primitive cell, 15.22 Å³ per atom, 7.80 g/cm³", "The crystal began in space group P2_1 with 40 atoms in the primitive cell, and ended within 0.03 Å of this higher symmetry.", "Neighbours: U1 and U2 have 8 O (2 at 1.72 to 1.78, 4 at 2.34 to 2.43 and 2 at 2.86 to 2.91 Å, the nearest two 179 to 180° apart). U3 has 6 O (2 at 1.73, 2 at 2.27 and 2 at 2.48 Å, the nearest two 174° apart) [1 more O at 2.94 Å]. U4 has 6 O at 1.92 to 2.13 Å [UO₆ octahedron, uneven bonds, angles 78 to 108°]. O1 has 2 U at 2.09 Å (180° apart). O2, O3, O4 and O5 have 1 U at 1.72 to 1.74 Å. O6 and O8 have 2 U (1 at 1.78 to 1.92 and 1 at 2.27 to 2.48 Å) (156 to 157° apart). O7 has 4 U (2 at 2.12 to 2.13 and 2 at 2.86 to 2.91 Å, the nearest two 149° apart). O9 has 3 U (1 at 1.97, 1 at 2.40 and 1 at 2.43 Å). O10 has 3 U (1 at 2.09, 1 at 2.34 and 1 at 2.42 Å). The shortest U–U distance is 3.79 Å.", "DFT ends in this structure both from the starting structure and from a learned potential's guess. Those two relaxations were in r²SCAN, from whose result r²SCAN0 went on.", "Formation energy: −3.385 eV per atom, from α-U (space group Cmcm) and O₂ molecules.", "Magnetism: no moments.", "r²SCAN had relaxed the crystal to 15.43 Å³ per atom.", "The first relaxation, in r²SCAN, raised the starting structure's symmetry, so r²SCAN0 began with the higher symmetry.", "Band gap (r²SCAN0): 4.35 eV, direct, at Γ. The conduction bands are as low at the zone-boundary point k = (0, 0, 0.5), to within 0.01 eV. Spin–orbit coupling, which is left out, may narrow this gap, as it does those of UO₃'s forms by 0.4 to 1.0 eV (Wei et al., 2025). A uranyl group also absorbs light from about 2.5 eV (Skrodzki et al., 2018, Sci. Rep. 8, 11629), by an excitation within the group, which a band gap leaves out. On this structure r²SCAN's gap is 1.85 eV, and direct. Here k is in the reciprocal axes of the conventional cell. r²SCAN0 is meant for wide gaps. In our tests, those that it put under 5 eV were 0.8 eV too wide on average."]}, "run_times": {"this_calculation": ["The learned potential PET-OMat, first guess at the structure, which DFT may not use (40 atoms): 12 s on 4 vCPUs (Intel Xeon).", "r²SCAN single point, 3 runs (40 atoms): from 85 s to 2.5 min (both of those: 20 k-points, spin-polarised) on 16 vCPUs, summing to 5.8 min.", "r²SCAN single point (40 atoms, 10 k-points): 67 s on 4 vCPUs (AMD EPYC).", "r²SCAN relaxation, 4 runs (40 atoms): from 2.5 min (72 k-points, 2 steps) to 5.5 min (20 k-points, 10 steps) on 16 vCPUs, summing to 16 min.", "r²SCAN0 relaxation (40 atoms, 10 k-points, 11 steps): 47 min on 16 vCPUs (AMD EPYC).", "r²SCAN single point with band energies, 2 runs (40 atoms, 20 k-points): 2.2 min (bands at 10 k-points) and 2.5 min (bands at 44 k-points) on 16 vCPUs.", "r²SCAN0 single point with band energies (40 atoms, 20 k-points, bands at 4 k-points): 7.0 min on 32 vCPUs (AMD EPYC).", "Together these used 23 vCPU-hours."]}}